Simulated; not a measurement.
{"formula": "As2TeI", "space_group": "R-3m", "property": "band gap", "method": {"name": "HSE06, without phonons or spin–orbit coupling, but for the values that name the coupling", "program": "dft", "known_error": "In our tests on 27 semiconductors to which it gave under 1 eV, HSE06 missed the measured gap by 0.2 eV on average."}, "notes": ["HSE06's band edges were sought on its k-mesh, at points where the ground state's bands lie at or near their edges, and where its own levels pointed to a narrower gap. So a place that symmetry doesn't fix is usually taken from those bands, and is only rough.", "The change that spin–orbit coupling makes to the gap is from HSE06 made self-consistent with it.", "Coordinates of k are in the reciprocal axes of the conventional cell."], "caution": "Some of these results are doubtful; see the notes after them.", "structure": {"cell": {"a": 3.929, "c": 53.439}, "sites": [["As", "6c", 0, 0, 0.0615], ["As", "6c", 0, 0, 0.1786], ["Te", "6c", 0, 0, 0.3017], ["I", "6c", 0, 0, 0.4316]], "relaxed_in": "r²SCAN+rVV10", "starting_structure": "a calculated one from the Alexandria database"}, "values": {"band_gap_eV": 0.2, "gap_type": "indirect", "valence_top_at": "near k = (0.06, 0.01, 0.84)", "conduction_bottom_at": "zone-boundary point k = (0, 0, 1.5)", "least_direct_gap_eV": 0.25, "least_direct_gap_at": "zone-boundary point k = (0, 0, 1.5)", "band_gap_with_spin_orbit_eV": 0.17, "least_direct_gap_with_spin_orbit_eV": 0.2}, "ground_state": {"method": "r²SCAN+rVV10", "program": "dft", "energy_above_hull_meV_per_atom": 61, "band_gap_eV": 0.0, "band_gap_with_spin_orbit_eV": 0.0, "magnetic_order": "none"}, "notes_on_the_results": {"notes": ["At their nearest, the two edges' k-points lie 0.15 Å⁻¹ apart.", "In so narrow a gap the coupling may have inverted the bands, which this calculation doesn't check.", "The remaining notes are on the crystal's structure and ground state.", "The ground state's bands, in r²SCAN+rVV10, touch or overlap only slightly, and that functional can close a real gap."]}, "run_times": {"this_property": ["HSE06 single point with band energies, 6 runs (8 atoms, bands at 3 k-points): from 16 s to 58 s (both of those: 64 k-points) on 16 vCPUs, summing to 4.2 min.", "HSE06+SOC single point with band energies, 3 runs (8 atoms, 64 k-points): from 3.6 min to 4.8 min (both of those: bands at 3 k-points) on 32 vCPUs (Intel Xeon), summing to 13 min.", "Together these used 8.1 vCPU-hours."]}}